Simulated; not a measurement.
{"formula": "TeO3", "space_group": "P6_322", "property": "Raman spectrum", "method": {"name": "harmonic modes at Γ, from force constants, Born charges and Raman tensors by perturbation theory in r²SCAN, with Placzek's formula for a powder's areas at 532 nm and 300 K, off resonance", "program": "The DFT code, with our own scripts for the modes, their symmetries and their areas", "known_error": "In our tests on 40 insulators, half of 110 measured Raman lines were met within 1.4%, and nine in ten within 7%; the line of largest area was the one that is measured strongest in 8 of 10 crystals (whose spectra we took from memory), and no efficiency was set against a measured one."}, "notes": ["Strongest means of largest area. Widths aren't calculated, and a narrow line may stand taller.", "Only a few kinds of bond are examined in naming a mode's motion, so it may also stretch others.", "Stability away from Γ wasn't calculated.", "The values leave out spin–orbit coupling."], "caution": "Some of these results are doubtful; see the notes after them.", "structure": {"cell": {"a": 4.77, "c": 4.45}, "sites": [["Te", "2c", "1/3", "2/3", 0.25], ["O", "6g", 0.3395, 0, 0]], "relaxed_in": "r²SCAN", "starting_structure": "a calculated one from the Open Quantum Materials Database"}, "values": {"lines_allowed_by_symmetry": 8, "strongest_line_cm-1": 437, "strongest_line_percent_of_area": 90, "strongest_line_efficiency_1e-9_per_cm_per_sr": 1900, "total_efficiency_1e-9_per_cm_per_sr": 2100, "lines": [{"frequency_cm-1": 242, "symmetry": "E2", "area_percent_of_strongest": 4, "kinetic_energy_and_motion": "O 67%, Te 33%"}, {"frequency_cm-1": 293, "symmetry": "E2", "area_percent_of_strongest": 6, "kinetic_energy_and_motion": "Te 56%, O 44%"}, {"frequency_cm-1": 296, "symmetry": "E1", "area_percent_of_strongest": "<1", "kinetic_energy_and_motion": "O 87%"}, {"frequency_cm-1": 437, "symmetry": "A1", "area_percent_of_strongest": 100, "kinetic_energy_and_motion": "O 100%"}, {"frequency_cm-1": 448, "symmetry": "E2", "area_percent_of_strongest": "<1", "kinetic_energy_and_motion": "O 89%"}, {"frequency_cm-1": 477, "symmetry": "E1", "area_percent_of_strongest": "<1", "kinetic_energy_and_motion": "O 89%"}, {"frequency_cm-1": 632, "symmetry": "E2", "area_percent_of_strongest": "<1", "kinetic_energy_and_motion": "O 99%; stretches Te–O"}, {"frequency_cm-1": 698, "symmetry": "E1", "area_percent_of_strongest": "<1", "kinetic_energy_and_motion": "O 97%; stretches Te–O"}], "optical_modes_by_where_symmetry_allows_them": {"Raman": "A1 + 4E2", "infrared": "2A2", "Raman and infrared": "3E1", "neither Raman nor infrared": "2B1 + 2B2"}, "mean_electronic_permittivity": 4.95}, "ground_state": {"method": "r²SCAN", "program": "dft", "energy_above_hull_meV_per_atom": 76, "magnetic_order": "none"}, "notes_on_the_results": {"notes": ["In the vibration at 437 cm⁻¹, with the largest move of an atom taken as 0.1 Å, the first-order changes of length include +0.04 Å for Te–O (1.93 Å long).", "With a least direct gap of only 1.12 eV in r²SCAN, the Raman strengths are rough, and in our test a gap of 1.2 eV gave ZnO the wrong strongest line. They grow fast as a gap narrows, so any error in the gap shows in them, and a laser of 2.33 eV that is near the real gap, or above it, gives other strengths, by resonance.", "Polar modes are given at their transverse frequencies, with only the Raman area that is scattered within about 15 cm⁻¹ of those. Their longitudinal and oblique waves scatter at other frequencies, up to 832 cm⁻¹, and are left out of the lines, the total and the shares.", "The remaining notes are on the crystal's structure and ground state.", "The crystal lies 76 meV per atom above another structure of this formula, a measured one (COD 7035629) in space group R-3c.", "At its size, the gap in r²SCAN is typically 20 to 40% too narrow, by our tests, and can be under half the real one."]}, "run_times": {"this_property": ["r²SCAN DFPT Γ-point phonons, permittivity and Born charges with their ground state (8 atoms, 7×7×7 k-mesh, further k-points of its own for the field's response): 36 s on 16 vCPUs (Intel Xeon).", "r²SCAN DFPT Raman tensors and χ⁽²⁾ with their ground state (8 atoms, 5×5×5 k-mesh, 9×9×9 k-mesh for the density and further k-points of its own for the field's response): 88 s on 16 vCPUs (Intel Xeon).", "Together these used 33 vCPU-minutes."]}}